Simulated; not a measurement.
{"material": "amorphous In₄₉Zn₂₆Sn₂₅ oxide", "nominal_atomic_percent": {"In": 19.64, "O": 59.92, "Sn": 10.02, "Zn": 10.42}, "how_its_cells_were_made": "The learned potential PET-MAD-S 1.6 cooled 6 melts of about 102 atoms (starting temperature 3400 to 4300 K) at 75 to 96 K/ps, with its pressure corrected to DFT's, to 45% of their starting temperature, and then to 300 K in a few ps. VASP, in r²SCAN+rVV10 without spin, then relaxed each glass's atoms and volume at 0 K. Springs kept the hot anions from pairing. So fast a quench leaves more disorder than a real glass has, and the composition may really crystallise or unmix.", "cells": 6, "density": {"method": "The volume that VASP's r²SCAN+rVV10 gave after the learned potential's quench.", "known_error": "It was 4% from the measured density (root mean square) in 45 oxide glasses and dense films.", "g_per_cm3": 6.54}, "thermal_conductivity": {"method": "Calculated by the harmonic theory of Allen and Feldman, in r²SCAN+rVV10 without spin, by our plane-wave PAW DFT code. That relaxed each cell's atoms again at its volume, to 0.003 eV/Å, and found its force constants by perturbation theory, at 500 eV and Γ. They were interpolated to 4×4×4 wavevectors, with the long-ranged forces of the Born charges. A mode's diffusivity sums its couplings to the others by the heat flux, and we gave that sum's delta function a Gaussian's standard deviation of 0.97 to 0.99 meV, which is four spacings of the lower half of the modes. The modes have Bose–Einstein statistics, and the structure is frozen at every temperature. Anharmonicity, the long free paths of sound waves, any electrons' heat and a film's interfaces are left out.", "known_error": "It usually reads low, and it failed its check on films. For about 55 bulk oxide glasses at room temperature, it gave a median 0.8 of the measured value, and 0.65 to 1.1 for eight in ten. About a quarter of those were measured as diffusivities, which we multiplied by our own heat capacities. For 19 oxide and nitride films the median was 0.8 too, but that range was 0.5 to 1.6, and it predicted the changes between one laboratory's films no better than assuming none. In–Zn and In–Ga–Zn oxides read 0.45 to 0.75, and no oxide of Hf or Zr could be checked. Other temperatures are nearly unchecked, and the cold values can be much lower still, as Si₃N₄'s was at 100 K.", "numerical_tests": "In tests on three to fourteen oxide cells each, other k-points, a higher cutoff or HSE06 moved the value at 300 K by under 2%. Twice the atoms moved Al₂O₃'s by 2%, and SiO₂'s by −1 ± 8%. VASP's force constants, with our own sum, agreed within 3% in two cells.", "at_300_k_w_per_m_k": 0.775, "its_standard_error_over_the_cells": 0.01, "by_cell_at_300_k_w_per_m_k": {"1": 0.744, "2": 0.787, "3": 0.821, "4": 0.733, "5": 0.759, "6": 0.805}, "thermal_diffusivity_at_300_k_mm2_per_s": 0.307, "by_temperature_w_per_m_k": {"100 K": 0.439, "150 K": 0.573, "200 K": 0.667, "250 K": 0.731, "300 K": 0.775, "400 K": 0.828, "500 K": 0.857, "600 K": 0.874}}, "minimum_thermal_conductivity": {"method": "Cahill and Pohl's formula, for comparison, with the speeds of sound from Voigt's averages of VASP's r²SCAN+rVV10 elastic constants. For those a learned potential proposed how the ions follow a strain.", "known_error": "For about 75 oxides and nitrides, the value at 300 K was a median 1.0 times the measured one, and 0.7 to 1.6 for eight in ten. Such cells' Young's moduli average about a fifth under the measured ones, so the speeds are probably a tenth low.", "longitudinal_and_transverse_speeds_km_per_s": [4.99, 2.46], "at_300_k_w_per_m_k": 0.9, "at_high_temperature_w_per_m_k": 1.0}, "thermodynamics": {"method": "Our harmonic sums over the same r²SCAN+rVV10 modes of our DFT code, at constant volume.", "known_error": "They weren't checked against measurements. They leave out anharmonicity, expansion, the glass transition and the configurational entropy.", "heat_capacity_j_per_g_k": {"100 K": 0.174, "150 K": 0.252, "200 K": 0.312, "250 K": 0.355, "300 K": 0.386, "400 K": 0.424, "500 K": 0.445, "600 K": 0.458}, "vibrational_entropy_at_300_k_j_per_k_and_mole_of_atoms": 22.0, "zero_point_energy_mev_per_atom": 61.8}, "vibrations": {"method": "Our sums over the same harmonic r²SCAN+rVV10 modes and Allen–Feldman diffusivities of our DFT code, with the cells pooled. A participation ratio is 1 where all atoms share a mode's energy equally.", "known_error": "They weren't checked against measurements. In four cells of various glasses, VASP's wavenumbers agreed within about 5 cm⁻¹ (root mean square). So small a cell describes the lowest band poorly, and overstates a localised mode's participation ratio.", "columns": ["per cent of the modes", "their mean diffusivity in mm²/s", "per cent of the conductivity at 300 K", "their mean participation ratio at Γ", "per cent of the infrared intensity at Γ, by the Born charges of every cell"], "by_wavenumber_per_cm": {"0 to 50": [2.0, 0.822, 6.7, 0.2, 0.3], "50 to 100": [9.6, 0.452, 17.7, 0.28, 1.2], "100 to 150": [12.1, 0.396, 19.3, 0.32, 2.1], "150 to 200": [10.1, 0.364, 14.3, 0.37, 4.1], "200 to 250": [8.8, 0.272, 9.0, 0.37, 5.2], "250 to 300": [7.3, 0.197, 5.2, 0.34, 9.2], "300 to 350": [6.0, 0.196, 4.0, 0.27, 9.7], "350 to 400": [6.4, 0.218, 4.4, 0.25, 14.9], "400 to 450": [6.2, 0.254, 4.7, 0.26, 16.6], "450 to 500": [6.8, 0.261, 4.8, 0.27, 12.7], "500 to 550": [6.7, 0.238, 4.0, 0.26, 8.1], "550 to 600": [6.4, 0.214, 3.1, 0.23, 7.1], "600 to 650": [5.5, 0.18, 2.0, 0.19, 4.2], "650 to 700": [4.1, 0.101, 0.8, 0.11, 3.0], "700 to 750": [1.6, 0.054, 0.1, 0.06, 1.1], "750 to 800": [0.7, 0.016, 0.0, 0.02, 0.6]}}, "dielectric_response": {"method": "Perturbation theory in r²SCAN+rVV10 by our DFT code, on a shifted 2×2×2 mesh, with the ions' part from the harmonic modes at Γ. One soft mode can dominate that part in a cell, so these are medians over every cell.", "known_error": "These weren't themselves checked against measurements. In 356 oxide cells both constants were a median 2% above those of a method in VASP, whose static constant erred by about 25% against measured oxides. That one was 1.6 to 1.8 times too high for five of nine films with much La or Zr, and only 0.4 to 0.6 of the four highest measured constants, those of Nb₂O₅, SrTa₂O₆, LaLuO₃ and a bismuth borate.", "electronic_dielectric_constant": 4.39, "static_dielectric_constant": 14.6, "mean_born_charges_e": {"In": 3.26, "O": -2.11, "Sn": 4.01, "Zn": 2.15}}, "run_times": ["r²SCAN+rVV10 relaxation, perturbation theory with a field and Allen–Feldman sums in our DFT code, 6 runs (100 to 103 atoms): 555 to 927 s each on 16 vCPUs (AMD EPYC)."]}